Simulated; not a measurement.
{"formula": "CsPbMn2Cl8", "space_group": "P-3", "property": "effective masses", "method": {"name": "r²SCAN+U+rVV10 without spin–orbit coupling or phonons, as the bare bands' conductivity masses, averaged over each edge's carriers at 300 K", "program": "The DFT code and BoltzTraP2 26.3.1"}, "notes": ["A carrier's mass is the harmonic mean over directions.", "The distance to the next band is the least at one k-point, among the states within 0.1 eV of the edge.", "A density-of-states mass is that of one band with both spins which would hold as many carriers.", "The moments are held in their order, which a real crystal may have lost at 300 K. Another order, even of nearly the same energy, can halve or double a heavy mass.", "These masses can depend strongly on the U, and with the same U two codes differed by a quarter in one of our tests. Real carriers in such a crystal may hop as small polarons, which are left out.", "Coordinates of k are in the reciprocal axes of the conventional cell.", "The remaining notes are on the crystal's structure and ground state.", "In our tests on five chlorides and bromides, the gap in r²SCAN with a U was up to 1.5 eV too narrow.", "r²SCAN+U+rVV10 can choose the wrong magnetic order, or give one to a crystal that really has none."], "caution": "Some of these results are doubtful; see the notes after them.", "values": {"electron_mass_mₑ": 1.3, "electron_masses_by_direction_mₑ": {"in the ab plane": 1.5, "along c": 1.1}, "electron_density_of_states_mass_mₑ": 0.94, "effective_density_of_conduction_states_at_300_K_per_cm3": 2.3e+19, "conduction_bottom_at": "Γ", "distance_to_the_next_conduction_band_of_its_spin_eV": 4.67, "distance_to_the_conduction_bottom_of_the_other_spin_eV": 4.0, "hole_mass_mₑ": 6.3, "hole_masses_by_direction_mₑ": {"in the ab plane": 6.2, "along c": 6.7}, "hole_density_of_states_mass_mₑ": 5.9, "effective_density_of_valence_states_at_300_K_per_cm3": 3.6e+20, "valence_top_at": "near k = (0.67, −0.33, 0.4)", "distance_to_the_next_valence_band_of_its_spin_eV": 0.0, "distance_to_the_valence_top_of_the_other_spin_eV": 0.23}, "structure": {"cell": {"a": 6.492, "c": 9.451}, "sites": [["Cs", "1a", 0, 0, 0], ["Pb", "1b", 0, 0, 0.5], ["Mn", "2d", "1/3", "2/3", 0.2455], ["Cl", "2d", "1/3", "2/3", 0.0041], ["Cl", "6g", -0.0171, 0.3263, 0.3237]], "relaxed_in": "r²SCAN+U+rVV10 (U = 1.7 eV on Mn)", "starting_structure": "a calculated one from the Alexandria database"}, "ground_state": {"method": "r²SCAN+U+rVV10", "program": "dft", "energy_above_hull_meV_per_atom": 108, "magnetic_order": "ferromagnetic"}, "notes_on_the_results": {"notes": ["HSE06 puts the valence top at M, so the holes' masses may differ from these.", "The gap of these bands, 0.24 eV, is well under HSE06's, 0.67, but HSE06 can overstate the gaps of such compounds, so either may be the nearer.", "The real crystal may be a metal, without these band edges."], "on_the_method": {"known_error": "We have no test on magnets or on bands as narrow as its holes', whose masses depend strongly on the functional and the U, and whose real carriers often hop as small polarons."}}, "run_times": {"this_property": ["r²SCAN+U+rVV10 single point with band energies, 6 runs (12 atoms, 150 k-points, spin-polarised): from 14 s (bands at 38 k-points) to 64 s (bands at 255 k-points) on 16 vCPUs (Intel Xeon), summing to 4.3 min.", "BoltzTraP2, band interpolation and Boltzmann transport (12 atoms, 7 bands, 600 irreducible k-points): 19 s on 4 vCPUs (Intel Xeon).", "Together these used 71 vCPU-minutes."]}}